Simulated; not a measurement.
{"formula": "FeGaGe", "space_group": "Fddd", "property": "magnetic ground state among collinear orders", "method": {"name": "r²SCAN", "program": "dft", "known_error": "On metals of V to Ni other than oxides and halides in our tests, it told rightly whether a magnet has a net moment or is an antiferromagnet in 82 of 96, made strong magnets' net moments 14% too large on average, and gave moments to 13 of 22 that have no magnetic order. Its competing phases and elements may have used any of our builds. Put on one zero, their energies agreed within 0.13 meV per atom in nine of ten, but about one magnetic run in fifty ended in another state."}, "notes": ["The moments are spins alone, and a site's is that within a sphere whose radius is about 0.4 of its atom's shortest bond.", "Moments that are too large can reverse the polarisation's sign, as they do in iron.", "r²SCAN puts the magnetic metals Cr, Fe and Co too low in energy beside many of their compounds, so one that has been made can seem unstable, most of all where that element is among its competing phases.", "In our tests r²SCAN made most magnetic metals' net moments too large, a few by over half. A weak moment can be several times too large, and even a large one may not be real."], "caution": "Some of these results are doubtful; see the notes after them.", "values": {"magnetic_order": "ferromagnetic", "kind_of_order_is_decided_in_this_method": true, "net_moment_μB_per_formula_unit": 1.94, "magnetisation_T": 0.52, "site_moments_μB": {"Fe": 2.09, "Ge": -0.05}, "spin_polarisation_at_fermi_level_percent": -18, "list_of_orders": [{"order": "parallel spins", "energy_meV_per_magnetic_atom": 0}, {"order": "spins opposed in none of the Fe–Fe pairs at 2.51 Å and half at 4.10 Å", "energy_meV_per_magnetic_atom": 15.3}, {"order": "spins opposed in none of the Fe–Fe pairs at 2.51 Å and all at 4.10 Å", "energy_meV_per_magnetic_atom": 22}, {"order": "spins opposed in 1/4 of the Fe–Fe pairs at 2.51 Å and none at 4.10 Å", "energy_meV_per_magnetic_atom": 75}, {"order": "spins opposed in all of the Fe–Fe pairs at 2.51 Å and all at 4.10 Å", "energy_meV_per_magnetic_atom": 181}]}, "structure": {"origin_choice": 2, "cell": {"a": 5.052, "b": 8.643, "c": 16.025}, "sites": [["Fe", "16g", 0.125, 0.125, 0.2527], ["Ga", "16g", 0.125, 0.125, 0.5361], ["Ge", "16f", 0.125, 0.2899, 0.125]], "relaxed_in": "r²SCAN", "starting_structure": "a calculated one from the Materials Project"}, "ground_state": {"method": "r²SCAN", "program": "dft", "energy_above_hull_meV_per_atom": 107}, "notes_on_the_results": {"notes": ["By their coarse meshes of k-points, the list's energies can be several meV off.", "The polarisation is averaged over about 0.1 eV, and is negative since it favours the minority spin.", "This is the lowest state found from 18 collinear starts. The list's distances and energies, per Fe, are from rougher runs with fewer k-points, on the structure relaxed from parallel spins. With the two compared states relaxed and with the full k-points, the best other state lies 7.9 meV per Fe higher. The list leaves out further states, from +95 up."]}}